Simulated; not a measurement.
{"formula": "Sr2Ag3InGa4", "space_group": "P-4m2", "property": "relaxed structure and formation energy", "method": {"name": "r²SCAN", "program": "dft", "known_error": "On alloys and other crystals with few anions or none in our tests, it missed measured formation enthalpies by 0.05 eV per atom and volumes by 1.5% on average. Its competing phases and elements may have used any of our builds. Put on one zero, their energies agreed within 0.13 meV per atom in nine of ten, but about one magnetic run in fifty ended in another state."}, "notes": ["A learned potential took the relaxation's first steps, and DFT finished it. No distortion of lower symmetry was looked for, except any that an order of spins or orbitals brings, so the crystal may be unstable against one.", "The hull is built from a list of measured and predicted phases of these elements, in the same method. Most of those were relaxed by a learned potential and then loosely by DFT, which in a few left the potential's cell as it was.", "In our tests the cohesive energies of 22 transition metals missed by 0.4 eV per atom on average, and a compound carries its elements' errors in proportion.", "The states at the Fermi level are averaged over about 0.1 eV.", "A label such as Ag1 counts that element's sites, in the structure's order.", "The formation energy is relative to fcc Sr (ferromagnetic in r²SCAN, unlike the real metal; the moments lower that metal by about 8 meV per Sr atom), fcc Ag, tetragonal In and α-Ga.", "Our list of phases has no other structure of this formula, so none was compared."], "structure": {"cell": {"a": 4.458, "c": 11.248}, "sites": [["Sr", "2g", 0, 0.5, 0.256], ["Ag", "1a", 0, 0, 0], ["Ag", "2g", 0, 0.5, 0.6276], ["In", "1b", 0.5, 0.5, 0], ["Ga", "1c", 0.5, 0.5, 0.5], ["Ga", "1d", 0, 0, 0.5], ["Ga", "2g", 0, 0.5, 0.8572]], "relaxed_in": "r²SCAN", "before_relaxation": {"source": "a calculated one from the Alexandria database", "space_group": "P-4m2", "cell": {"a": 4.462, "c": 11.544}, "sites": [["Sr", "2g", 0, 0.5, 0.2567], ["Ag", "1a", 0, 0, 0], ["Ag", "2g", 0, 0.5, 0.6305], ["In", "1b", 0.5, 0.5, 0], ["Ga", "1c", 0.5, 0.5, 0.5], ["Ga", "1d", 0, 0, 0.5], ["Ga", "2g", 0, 0.5, 0.856]]}}, "values": {"formation_energy_eV_per_atom": -0.358, "energy_above_hull_meV_per_atom": 40, "cohesive_energy_eV_per_atom": 2.95, "band_gap_eV": 0.0, "states_at_fermi_level_per_eV_per_atom": 0.42, "unenhanced_sommerfeld_coefficient_mJ_per_K2_per_mol_of_atoms": 0.99, "density_g_per_cm3": 6.63, "volume_Å3_per_atom": 22.35, "magnetic_order": "none", "dimensions_of_bonding": 3, "is_polar": false, "nearest_neighbours_Å": {"Ag–Ga": 2.58, "In–Ga": 2.75, "Sr–Ga": 3.4}, "neighbours": {"Sr": "8 Ga (4 at 3.40 and 4 at 3.54 Å), 6 Ag (4 at 3.41 and 2 at 3.64 Å) and 2 In at 3.64 Å", "Ag1": "4 Ga at 2.75 Å, 4 In at 3.15 Å and 4 Sr at 3.64 Å [distorted cuboctahedron]", "Ag2": "5 Ga (1 at 2.58 and 4 at 2.65 Å) and 4 Sr at 3.41 Å", "In": "4 Ga at 2.75 Å, 4 Ag at 3.15 Å and 4 Sr at 3.64 Å [distorted cuboctahedron]", "Ga1 and Ga2": "4 Ag at 2.65 Å, 4 Ga at 3.15 Å and 4 Sr at 3.54 Å [distorted cuboctahedron]", "Ga3": "3 Ag (1 at 2.58 and 2 at 2.75 Å), 2 In at 2.75 Å and 4 Sr at 3.40 Å"}, "lowest_mixture_of_other_formulas": [{"formula": "SrAgGa3", "space_group": "I-4m2", "share_of_atoms": 0.5, "formation_energy_eV_per_atom": -0.428, "structure_is_by_analogy": true}, {"formula": "Ag", "share_of_atoms": 0.2}, {"formula": "SrGa2", "space_group": "P6/mmm", "share_of_atoms": 0.15, "formation_energy_eV_per_atom": -0.602, "structure_is_from": "the Materials Project"}, {"formula": "SrIn2", "space_group": "P6_3/mmc", "share_of_atoms": 0.15, "formation_energy_eV_per_atom": -0.621, "structure_is_from": "the Materials Project"}], "energy_above_that_mixture_meV_per_atom": 40}, "notes_on_the_results": {"notes": ["No lower state came from starting with parallel or opposed spins."]}, "run_times": {"relaxation_and_ground_state": ["The learned potential PET-MAD, first guess at the structure, which DFT may not use (10 atoms): 12 s on 4 vCPUs (AMD EPYC).", "r²SCAN single point, 11 runs: from 12 s (10 atoms, 144 k-points, spin-polarised, light settings) to 26 s (20 atoms, 72 k-points, spin-polarised, light settings) on 4 vCPUs (AMD EPYC), summing to 3.4 min.", "r²SCAN single point (20 atoms, 72 k-points, spin-polarised, light settings): 25 s on 16 vCPUs (AMD EPYC).", "r²SCAN relaxation, 2 runs (10 atoms, 5 steps): 13 s (196 k-points) and 18 s (384 k-points) on 16 vCPUs (AMD EPYC).", "r²SCAN single point with band energies (10 atoms, 196 k-points, bands at 121 k-points): 26 s on 16 vCPUs (AMD EPYC).", "Together these used 36 vCPU-minutes."]}}